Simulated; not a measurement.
{"material": "amorphous Ge₃₃S₄₇Se₂₀", "family": "selector and phase-change alloys", "design": {"base": "S", "second": "Se", "second_percent": 20, "third": "Ge", "third_percent": 33, "fourth": null, "fourth_percent": 0}, "nominal_atomic_percent": {"Ge": 33.0, "S": 47.0, "Se": 20.0}, "method": "One cell of this glass, which learned potentials quenched from the melt and DFT then relaxed. One cell's values scatter about the glass's. The melts were cooled under a load, which was chosen to bring six trial glasses near their measured densities. So fast a quench leaves more disorder than a real glass has, and the composition may really crystallise or unmix. VASP then calculated the cells in r²SCAN+rVV10 at one k-point, without spin. A cell counts as relaxed if no force is over 0.15 eV/Å. A learned potential proposes how the ions follow a strain or a field, and directions in which it slides are pinned. That can leave one cell's modulus a fifth too high. The moduli are Voigt's averages, an upper bound. Neighbours are counted within 0.4 Å of the sum of their covalent radii but not across four-membered rings, and their means are over the atoms. The mean bond length averages each kind of bond's median. The formation energy is from the elements' crystals and molecules, whose runs had their own cutoff and k-meshes, with no correction. The electrons' responses are plain r²SCAN's. The spectrum is of independent electrons on a finer mesh, with the empty bands raised by HSE06's shift. Tauc's line is fitted where α is 100,000 to 400,000 per cm. The index is at 1550 nm, from that spectrum alone. The index leaves out the defects' absorption, below the Tauc gap or under 0.25 eV in r²SCAN. A nearly gapless cell's index can be a fifth from the others'.", "check_against_measurements": {"summary": "Against measurements on chalcogenide films and glasses, this method's mean error, and its root-mean-square error in a change, were: density 3% low and 4% (32 cases, and 1 with no value); Young's modulus 14% low and 20% (32 cases); index 7% high and 11% (18 cases); dielectric constant κ 4% high and 24% (8 cases, and 2 with no value); Tauc gap 22% low and 29% (27 cases). Over amorphous materials of all sorts, they were 1% high and 2% for 50 bond lengths, and 1% high and 13% for 53 coordination numbers. Between like materials the Tauc gap did no better than predicting no change. There were too few cases to judge dielectric constant κ. No formation energy or thermal conductivity was compared.", "properties": {"density": {"bar": "met", "least_change_taken_as_resolved": "10%"}, "Young's modulus": {"bar": "missed, with an error in a change of 20%, against a bar of 13% and 44% for predicting no change", "least_change_taken_as_resolved": "22%"}, "refractive index": {"bar": "missed, with an error in a change of 11%, against a bar of 3.5% and 22% for predicting no change", "least_change_taken_as_resolved": "13%"}, "mean bond length": {"bar": "missed, with an error in a change of 2.7% among films, against a bar of 2% and 22% for predicting no change", "least_change_taken_as_resolved": "4%"}, "mean coordination number": {"bar": "missed, with an error in a change of 13% (15% among films), against a bar of 10% and 69% for predicting no change", "least_change_taken_as_resolved": "17%"}}, "failed": {"Tauc gap, between like materials": "an error in a change of 29%, against a bar of 9% and 24% for predicting no change"}}, "atoms_in_the_cell": {"Ge": 33, "S": 47, "Se": 20}, "density_g_per_cm3": 2.99, "youngs_modulus_gpa": 11.515, "mean_coordination": 2.66, "mean_bond_length_angstrom": 2.276, "formation_energy_ev_per_atom": -0.264, "static_dielectric_constant": 5.956, "refractive_index": 2.086, "tauc_gap_ev": 1.968, "bulk_modulus_gpa": 10.324, "shear_modulus_gpa": 4.381, "electronic_dielectric_constant": 4.314, "hse06_gap_between_levels_at_gamma_ev": 1.841, "failures": [], "structure_from_the_learned_potential": {"cubic_cell_side_angstrom": 14.465, "positions_angstrom": {"Ge": [[8.652, 5.007, 1.663], [7.726, 2.995, 10.154], [3.494, 10.035, 10.684], [13.631, 0.192, 14.384], [14.246, 9.127, 2.775], [1.549, 12.606, 9.21], [3.284, 5.665, 13.986], [5.439, 4.052, 8.518], [9.843, 5.734, 9.917], [10.325, 10.17, 1.318], [10.583, 0.884, 6.758], [6.827, 8.794, 5.794], [6.699, 10.906, 11.917], [11.455, 1.356, 4.01], [11.565, 12.864, 2.031], [9.494, 0.073, 9.439], [9.191, 11.34, 10.402], [4.015, 6.285, 5.985], [4.124, 2.748, 5.682], [3.698, 12.019, 2.509], [11.534, 2.975, 0.88], [5.824, 5.413, 0.931], [8.301, 8.473, 8.385], [4.793, 0.085, 4.828], [7.059, 10.887, 2.804], [1.118, 6.359, 12.107], [0.376, 9.088, 9.961], [3.657, 12.191, 13.334], [2.907, 12.027, 6.007], [1.255, 14.452, 12.279], [11.794, 6.547, 1.517], [1.596, 8.842, 5.281], [13.151, 6.174, 9.612]], "S": [[1.316, 13.151, 7.059], [3.127, 9.942, 6.547], [3.831, 4.578, 4.537], [10.218, 0.022, 2.716], [2.463, 10.484, 12.581], [7.515, 3.4, 7.965], [3.478, 14.131, 12.33], [5.851, 11.974, 13.693], [7.998, 6.966, 10.012], [13.601, 8.035, 8.458], [9.469, 3.93, 11.154], [11.518, 6.674, 11.036], [7.298, 13.129, 2.434], [12.526, 4.619, 8.159], [4.951, 10.229, 2.47], [4.996, 12.837, 6.176], [2.08, 12.337, 3.968], [7.747, 10.635, 4.87], [2.067, 8.598, 3.164], [11.73, 1.243, 13.897], [0.399, 5.047, 10.473], [7.115, 12.146, 10.102], [6.124, 1.759, 5.302], [10.604, 13.03, 10.67], [8.13, 9.623, 1.328], [10.683, 12.067, 0.145], [3.334, 6.404, 11.887], [0.864, 1.546, 13.842], [8.608, 7.549, 6.368], [7.802, 0.842, 10.686], [3.71, 2.803, 7.85], [8.785, 10.27, 12.337], [3.676, 11.938, 9.498], [11.96, 4.941, 14.363], [4.326, 7.054, 0.921], [5.168, 6.169, 7.893], [10.968, 1.63, 8.818], [1.078, 5.47, 14.166], [12.418, 0.193, 5.657], [2.459, 8.498, 9.489], [9.953, 2.428, 5.275], [10.078, 6.162, 2.894], [13.648, 13.661, 1.951], [4.54, 3.87, 14.385], [14.133, 13.014, 12.946], [14.333, 11.264, 9.866], [7.714, 5.977, 14.339]], "Se": [[1.752, 6.77, 6.452], [13.937, 9.717, 5.224], [11.221, 10.929, 3.38], [12.894, 2.812, 2.823], [5.622, 3.846, 10.853], [2.24, 12.338, 0.761], [6.224, 9.53, 7.941], [5.271, 13.969, 2.47], [5.187, 7.739, 4.488], [2.71, 1.145, 4.663], [6.713, 4.684, 2.967], [5.518, 8.985, 11.287], [8.924, 13.735, 7.271], [14.349, 8.377, 12.189], [11.363, 8.44, 0.078], [10.539, 5.424, 7.65], [9.236, 2.758, 1.306], [13.704, 6.668, 2.806], [0.956, 0.337, 9.955], [10.111, 9.97, 8.722]]}}, "structure_relaxed_by_dft": {"cubic_cell_side_angstrom": 14.495, "positions_angstrom": {"Ge": [[8.677, 5.024, 1.625], [7.752, 3.025, 10.155], [3.519, 9.994, 10.735], [13.669, 0.173, 14.463], [14.259, 9.228, 2.701], [1.623, 12.622, 9.272], [3.267, 5.693, 14.03], [5.462, 4.072, 8.518], [9.855, 5.781, 9.912], [10.375, 10.164, 1.351], [10.54, 0.887, 6.732], [6.816, 8.814, 5.806], [6.714, 10.919, 11.957], [11.424, 1.363, 3.966], [11.574, 12.885, 2.053], [9.498, 0.098, 9.455], [9.204, 11.377, 10.429], [4.023, 6.312, 5.994], [4.175, 2.743, 5.661], [3.676, 11.94, 2.539], [11.57, 2.999, 0.848], [5.827, 5.452, 0.937], [8.297, 8.514, 8.399], [4.802, 0.043, 4.82], [7.091, 10.894, 2.795], [1.093, 6.387, 12.141], [0.399, 9.108, 9.981], [3.663, 12.117, 13.422], [2.937, 12.037, 6.056], [1.27, 14.411, 12.368], [11.858, 6.548, 1.527], [1.592, 8.884, 5.24], [13.162, 6.236, 9.609]], "S": [[1.413, 13.237, 7.138], [3.086, 9.943, 6.601], [3.894, 4.594, 4.537], [10.206, 0.036, 2.642], [2.474, 10.417, 12.643], [7.536, 3.403, 7.956], [3.486, 14.037, 12.37], [5.875, 11.957, 13.757], [8.002, 7.011, 10.033], [13.63, 8.11, 8.462], [9.507, 3.957, 11.142], [11.528, 6.735, 11.039], [7.288, 13.149, 2.45], [12.528, 4.677, 8.159], [5.001, 10.203, 2.41], [5.05, 12.813, 6.158], [2.106, 12.395, 4.02], [7.724, 10.669, 4.888], [2.091, 8.721, 3.117], [11.803, 1.258, 13.902], [0.364, 5.091, 10.49], [7.115, 12.163, 10.138], [6.164, 1.708, 5.273], [10.631, 13.073, 10.66], [8.189, 9.591, 1.354], [10.708, 12.059, 0.164], [3.314, 6.422, 11.918], [0.928, 1.474, 13.954], [8.609, 7.578, 6.384], [7.832, 0.877, 10.729], [3.76, 2.796, 7.836], [8.81, 10.29, 12.365], [3.734, 11.892, 9.534], [12.006, 4.962, 14.364], [4.317, 7.092, 0.927], [5.182, 6.192, 7.905], [10.964, 1.65, 8.79], [1.051, 5.512, 14.209], [12.363, 0.168, 5.613], [2.472, 8.463, 9.526], [9.915, 2.432, 5.235], [10.111, 6.146, 2.873], [13.671, 13.684, 2.006], [4.536, 3.901, 14.429], [14.138, 13.007, 13.021], [14.423, 11.301, 9.929], [7.708, 6.019, 14.352]], "Se": [[1.76, 6.794, 6.421], [13.965, 9.772, 5.195], [11.225, 10.966, 3.426], [12.879, 2.842, 2.825], [5.647, 3.887, 10.861], [2.208, 12.261, 0.799], [6.215, 9.578, 7.954], [5.233, 13.921, 2.444], [5.147, 7.804, 4.503], [2.731, 1.135, 4.679], [6.756, 4.692, 2.958], [5.558, 8.974, 11.342], [8.866, 13.794, 7.301], [14.366, 8.413, 12.21], [11.401, 8.443, 0.088], [10.539, 5.483, 7.647], [9.256, 2.784, 1.2], [13.686, 6.741, 2.898], [1.012, 0.316, 10.048], [10.105, 10.022, 8.73]]}}, "run_times": ["melt and quench on a learned NEP in LAMMPS, and an anneal on PET-MAD-S 1.6, 6 runs (100 atoms): 1,254 to 1,396 s each on 4 vCPUs (AMD EPYC).", "r²SCAN+rVV10 relaxation in VASP, 6 runs (100 atoms): 545 to 1,979 s each on 16 vCPUs (AMD EPYC, Intel Xeon).", "r²SCAN response to a field in VASP, 4 runs (100 atoms): 1,641 to 2,560 s each on 16 vCPUs (AMD EPYC, Intel Xeon).", "r²SCAN+rVV10 force constants in VASP, 4 runs (100 atoms): 718 to 1,006 s each on 16 vCPUs (AMD EPYC, Intel Xeon).", "r²SCAN+rVV10 elastic constants in VASP, 6 runs (100 atoms): 768 to 2,239 s each on 16 vCPUs (AMD EPYC, Intel Xeon).", "HSE06 levels in VASP, 4 runs (100 atoms): 157 to 212 s each on 16 vCPUs (AMD EPYC, Intel Xeon).", "r²SCAN optical spectrum in VASP, 4 runs (100 atoms): 443 to 1,132 s each on 16 vCPUs (AMD EPYC, Intel Xeon)."]}